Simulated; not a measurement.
{"formula": "Pd2ZrAl", "space_group": "Fm-3m", "property": "relaxed structure and ground state", "method": {"name": "r²SCANh", "program": "dft", "in_general": "The crystal is relaxed with density functional theory in a plane-wave PAW code, using r²SCANh, a hybrid of r²SCAN with a tenth of exact exchange, with spin. DFT starts from a learned potential's guess (PET-MAD or PET-OMat) where that lies near the starting structure, and from the starting structure too where the guess goes far. A few collinear magnetic orders are tried wherever a moment survives, and the relaxation keeps the starting symmetry unless such an order lowers it. All this is at 0 K, for perfectly ordered crystals, without zero-point energy, spin–orbit coupling, a Hubbard U or long-range dispersion forces. Here r²SCAN relaxes each crystal first and searches its magnetic orders. r²SCANh then relaxes it again on a coarser k-mesh, and its energy is corrected to the usual mesh by the change that r²SCAN shows between the two. That leaves an error of about 2 meV per atom in an insulator, and up to 20 in a metal. Where both functionals give a crystal no moments and a gap of over 0.15 eV, and r²SCAN shows that the coarser mesh displaces its structure, that is corrected in the same way."}, "notes": ["r²SCANh began from r²SCAN's result, and ran on a coarser k-mesh. Its energy is corrected to the usual mesh by the change that r²SCAN shows between the two, which in a metal leaves it uncertain by 5 to 20 meV per atom."], "values": {"volume_Å3_per_atom": 16.48, "density_g_per_cm3": 8.34, "formation_energy_eV_per_atom": -0.89, "band_gap_eV": 0.0, "magnetic_order": "none"}, "structure": {"cell": {"a": 6.413}, "sites": [["Pd", "8c", 0.25, 0.25, 0.25], ["Zr", "4a", 0, 0, 0], ["Al", "4b", 0.5, 0.5, 0.5]], "relaxed_in": "r²SCANh", "starting_structure": "a calculated one from the Materials Project", "before_relaxation": {"space_group": "Fm-3m", "cell": {"a": 6.425}, "sites": [["Pd", "8c", 0.25, 0.25, 0.25], ["Zr", "4a", 0, 0, 0], ["Al", "4b", 0.5, 0.5, 0.5]]}}, "notes_on_the_results": {"notes": ["Relaxed Pd₂ZrAl: space group Fm-3m, 4 atoms in the primitive cell, 16.48 Å³ per atom, 8.34 g/cm³", "Neighbours: Pd has 4 Al at 2.78 Å, 4 Zr at 2.78 Å and 6 Pd at 3.21 Å. Zr has 8 Pd at 2.78 Å and 6 Al at 3.21 Å. Al has 8 Pd at 2.78 Å and 6 Zr at 3.21 Å.", "Formation energy: −0.890 eV per atom, from fcc Pd (space group Fm-3m, ferromagnetic in the lowest state that our search found in r²SCANh, unlike the real metal), ω-Zr (space group P6/mmm; r²SCANh puts this form 13 meV per atom lower than hcp Zr) and fcc Al (space group Fm-3m).", "Magnetism: no moments. No lower state with moments came from a search in r²SCAN, or from a start with high spins in r²SCANh.", "r²SCAN had relaxed the crystal to 16.56 Å³ per atom.", "Band gap (r²SCANh): none, so it is a metal."]}, "run_times": {"this_calculation": ["r²SCAN single point, 9 runs: from 4 s (4 atoms, 8×8×8 k-mesh, light settings) to 17 s (4 atoms, 15×15×15 k-mesh) on 4 vCPUs, summing to 72 s.", "r²SCAN relaxation, 2 runs (4 atoms, 4 steps): 6 s (8×8×8 k-mesh) and 12 s (15×15×15 k-mesh) on 4 vCPUs (AMD EPYC).", "r²SCANh single point, 3 runs (4 atoms, 7×7×7 k-mesh): from 19 s to 50 s (spin-polarised) on 16 vCPUs, summing to 96 s.", "r²SCANh relaxation (4 atoms, 7×7×7 k-mesh, 4 steps): 37 s on 16 vCPUs (AMD EPYC).", "Together these used 41 vCPU-minutes."]}}